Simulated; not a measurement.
{"formula": "Fe2IrPt", "space_group": "I4/mmm", "property": "plasma frequency and Fermi velocity", "method": {"name": "r²SCAN", "program": "The DFT code and BoltzTraP2 26.3.1", "known_error": "In our tests on 28 metals, its plasma frequencies missed the measured ones by 13% in the median and were mostly too high, most of all in the magnets Fe and FeSn, at 1.7 and 2.6 times the measured."}, "notes": ["BoltzTraP2 interpolated the bands from 330 irreducible k-points. The sums over the Fermi surface are at 300 K, without spin–orbit coupling. The plasma frequency is Drude's, unscreened. All electrons are taken to have one mean free path λ, which isn't calculated. Correlations that make electrons heavier are left out.", "These are the figures of the magnetic order that is given, and can change much with that order.", "The remaining notes are on the crystal's structure and ground state.", "r²SCAN puts the magnetic metals Cr, Fe and Co too low in energy beside many of their compounds, so one that has been made can seem unstable, most of all where that element is among its competing phases.", "r²SCAN can give a metal moments that are too large, or that the real one lacks, and can choose the wrong order."], "values": {"plasma_frequency_eV": 4.72, "rms_fermi_velocity_1e5_m_per_s": 4.72, "resistivity_times_mean_free_path_1e-16_ohm_m2": 11.1, "lowest_plasma_frequency_eV": 3.7, "highest_plasma_frequency_eV": 6.28, "resistivity_times_mean_free_path_along_best_axis_1e-16_ohm_m2": 6.37, "resistivity_times_mean_free_path_along_worst_axis_1e-16_ohm_m2": 17.7}, "structure": {"cell": {"a": 3.94, "c": 7.006}, "sites": [["Fe", "4d", 0, 0.5, 0.25], ["Ir", "2a", 0, 0, 0], ["Pt", "2b", 0, 0, 0.5]], "relaxed_in": "r²SCAN", "starting_structure": "a calculated one from the Alexandria database"}, "ground_state": {"method": "r²SCAN", "program": "dft", "energy_above_hull_meV_per_atom": 5, "magnetic_order": "antiferromagnetic"}, "notes_on_the_results": {"notes": ["The plasma frequency is 3.70 eV in the ab plane and 6.28 along c, with a root mean square of 4.72. On their own k-mesh, these sums have 0.52 states per eV and atom at the Fermi level.", "The resistivity times λ is 17.7 × 10⁻¹⁶ Ω m² in the ab plane and 6.37 along c, with a harmonic mean of 11.1."]}, "run_times": {"this_property": ["r²SCAN single point with band energies, 3 runs (4 atoms, 3,888 k-points, spin-polarised): from 13 s (bands at 163 k-points) to 17 s (bands at 330 k-points) on 16 vCPUs (AMD EPYC), summing to 46 s.", "BoltzTraP2, band interpolation and Boltzmann transport, 2 runs (4 atoms, 8 bands): 12 s (330 irreducible k-points) and 13 s (163 irreducible k-points) on 4 vCPUs (AMD EPYC).", "Together these used 14 vCPU-minutes."]}}